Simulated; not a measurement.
{"material": "amorphous SiO₂/largely crystalline HfO₂ with an oxide layer of 75% Ga and 25% La", "family": "dipole layers between amorphous silica and largely crystalline hafnia", "design": {"dopant": "Ga", "codopant": "La", "share": 25}, "added_cations_1e14_per_cm2": {"Ga": 5.44, "La": 1.81}, "method": "Learned potentials made this structure. NEP89 quenched the two films, and PET-MAD relaxed them, and then, with every mass set to 25 u, melted the middle of the stack at 5000 K, held it at 3200 K for 4.5 ps, cooled it to 1400 K in 9 ps and then to 100 K, and relaxed it. r²SCAN at 500 eV (PAW, Γ point, dipole correction) then relaxed it for up to 12 steps, towards 0.12 eV/Å. Atoms tagged 0 stayed where the potentials put them, and those tagged 2 moved as one body. The undoped stacks' and crystalline oxides' values were calculated beforehand in the DFT code, with the same PAW files. A threshold shift is the vacuum step of a blank, which is the same stack with a layer of HfO₂, less this stack's.", "check_against_measurements": "This method missed its check: for six elements, differences between mean shifts were 0.32 V off, where 0.25 was allowed and predicting no change gives 0.44. That supports a large change's direction, and not its size. The other quantities are unchecked. No measured shift was compared for Ga.", "limits": "There is no silicon channel, gate metal or fixed charge, and the layer was put at the interface by hand. The potentials have no explicit long-range electrostatics. PET-MAD's energies favour large dipoles more than r²SCAN's do, so it probably exaggerates differences between layers. The slab's free faces can set its gap. The melt's height is fixed by an assumed volume for each oxide, which the added thickness mostly repeats.", "note": "This is one small glass. Its step scatters from glass to glass by 0.6 to 1.2 V, depending on the layer, so only the mean of many is a prediction. A state's shares are as the DFT code divides it among the atoms, and another division would give other shares.", "zero_of_the_shifts": "The blank only adds HfO₂ to HfO₂, which should shift nothing, yet its vacuum step lies 0.26 ± 0.05 V from that of the stack with no layer, for an unknown cause. So the zero of these shifts is unsure by about that much, and those from the blank were mostly more negative than the measured ones. This layer's mean shift is negative from the blank and positive from the stack with no layer, so the calculation doesn't show which way it moves a threshold.", "threshold_shift_of_all_cells_V": {"mean": -0.151, "standard_error": 0.07, "cells": 128, "mean_from_the_stack_with_no_layer": 0.114}, "r2SCAN": {"vacuum_step_hafnia_less_silica_eV": -1.344, "slab_gap_eV": 4.236, "highest_filled_state_shares": {"O": 0.93, "Si": 0.01, "Hf": 0.01, "La": 0.03, "Ga": 0.01}, "lowest_empty_state_shares": {"O": 0.51, "Si": 0.02, "Hf": 0.3, "La": 0.03, "Ga": 0.15}, "threshold_shift_V": 0.368, "largest_force_left_eV_per_angstrom": 0.64, "dopants": {"Ga": {"effective_coordination_number": 4.27, "oxygen_bond_angstrom": 1.892, "share_of_its_oxygens_on_Si": 0.29, "share_of_its_oxygens_on_Hf": 0.71}, "La": {"effective_coordination_number": 5.3, "oxygen_bond_angstrom": 2.4, "share_of_its_oxygens_on_Si": 0.25, "share_of_its_oxygens_on_Hf": 0.67}}, "Si_O_Si_bridges": 43, "oxygens_on_one_Si": 10, "O_O_bonds": 0}, "structure_from_the_learned_potentials": {"cell_angstrom": [10.5, 10.5, 29.0], "elements": "O O O O O O Si O Si Si Si O O O O O Si Si Si O O O O O O Si Si Si O O O Si O O O O Si O O O O Si O O O O Si Si O O Si Si O O Si O O O O O Si Si Si Si O O O Si O O O Si O O Hf O O Hf O Hf O O O Hf O Hf O O O O Hf O Hf Hf Hf Hf O O O O O O Hf O O O Hf O Hf O O O O Hf O O Hf Hf O O O Hf O O Hf O Hf O O O Hf Hf O O O Hf Hf O O O O Hf O O La Ga O O Ga La O Ga O Ga O O O O O Ga Ga O O O", "tags": "10111001101101000101001001100010000101111001000010001111001111100101010121112212222122111221211121121122211112112222121221122112211122122111222111111111111111111111", "positions_angstrom": [[7.956, 2.602, 9.92], [5.072, 6.774, 6.505], [4.584, 7.029, 10.01], [8.165, 4.374, 11.799], [0.79, 8.317, 12.198], [7.881, 7.636, 6.168], [1.552, 8.604, 6.511], [6.886, 8.375, 10.834], [3.343, 5.885, 9.741], [4.148, 9.952, 6.343], [7.793, 9.679, 11.274], [1.692, 6.26, 9.754], [2.979, 3.093, 6.412], [3.301, 2.505, 12.124], [3.766, 5.393, 8.235], [9.77, 1.144, 8.6], [4.413, 2.364, 6.644], [3.908, 10.269, 14.768], [8.202, 1.289, 9.004], [3.714, 4.67, 10.765], [1.189, 4.68, 7.994], [5.832, 3.13, 6.336], [1.552, 0.351, 12.049], [2.469, 7.542, 7.375], [9.342, 5.638, 5.447], [10.393, 6.981, 12.488], [3.121, 0.88, 11.932], [9.357, 4.074, 5.894], [6.7, 7.83, 8.36], [0.802, 9.751, 7.374], [9.166, 6.869, 11.386], [0.252, 5.694, 8.855], [4.373, 0.968, 5.796], [9.897, 6.681, 7.855], [2.63, 5.498, 5.912], [7.083, 5.919, 10.019], [3.447, 0.871, 8.797], [8.14, 1.84, 12.491], [0.81, 9.741, 9.855], [5.876, 3.038, 11.481], [9.359, 7.266, 13.783], [7.42, 2.819, 6.616], [1.883, 1.278, 8.614], [4.562, 4.494, 13.237], [0.444, 3.66, 5.806], [4.423, 2.023, 8.232], [1.805, 4.212, 6.538], [0.62, 0.262, 8.613], [5.17, 9.259, 15.112], [3.784, 10.035, 7.936], [9.432, 7.019, 6.315], [6.34, 7.835, 6.782], [3.975, 0.219, 13.16], [9.689, 4.983, 9.794], [6.214, 7.289, 9.823], [4.883, 6.155, 15.144], [8.34, 2.939, 5.208], [7.462, 1.465, 7.549], [6.153, 4.436, 17.242], [3.673, 0.582, 10.41], [4.423, 3.665, 11.829], [8.484, 5.537, 10.734], [5.746, 5.4, 13.985], [3.541, 6.37, 6.96], [8.438, 3.956, 7.292], [7.547, 0.112, 9.936], [2.795, 9.296, 5.638], [7.524, 2.916, 11.465], [5.598, 9.187, 6.218], [9.402, 9.876, 11.468], [0.24, 7.899, 5.771], [0.516, 9.718, 11.44], [7.739, 3.152, 21.774], [6.445, 1.678, 19.407], [2.218, 6.762, 19.578], [1.224, 1.186, 19.581], [7.738, 10.153, 21.775], [3.9, 1.398, 22.271], [0.346, 6.342, 18.868], [1.235, 6.647, 23.366], [7.782, 1.4, 23.731], [10.267, 6.649, 21.972], [10.266, 3.149, 21.975], [4.687, 5.136, 18.27], [2.529, 4.898, 23.743], [1.235, 3.147, 23.367], [6.432, 1.845, 16.458], [0.677, 0.892, 16.816], [8.943, 1.426, 20.174], [7.782, 4.9, 23.73], [6.489, 3.147, 23.361], [5.923, 5.423, 19.771], [9.152, 4.898, 22.259], [2.467, 2.993, 19.637], [9.438, 6.703, 15.814], [7.488, 10.37, 19.577], [0.089, 1.398, 23.787], [3.212, 4.89, 20.062], [6.948, 4.493, 14.574], [5.343, 1.397, 23.792], [9.141, 4.896, 16.68], [6.402, 8.572, 19.928], [1.235, 10.147, 23.367], [0.088, 4.899, 23.789], [2.489, 6.651, 21.785], [8.663, 4.817, 19.959], [9.948, 8.305, 18.523], [10.285, 8.482, 16.469], [4.966, 1.341, 17.644], [10.265, 10.147, 21.976], [0.696, 3.476, 18.674], [9.061, 10.235, 18.241], [5.013, 10.148, 21.979], [6.489, 6.646, 23.36], [2.53, 1.401, 23.744], [5.342, 8.396, 23.792], [2.556, 10.183, 19.719], [9.152, 1.398, 22.259], [3.668, 8.325, 20.089], [2.487, 3.152, 21.784], [7.74, 6.651, 21.774], [7.341, 6.772, 19.645], [5.564, 7.252, 17.707], [2.53, 8.4, 23.741], [3.902, 8.397, 22.27], [8.887, 8.391, 20.189], [7.592, 3.548, 16.23], [5.342, 4.897, 23.792], [7.781, 8.399, 23.729], [8.629, 2.926, 18.107], [10.155, 1.578, 18.371], [0.685, 9.994, 15.497], [0.088, 8.396, 23.789], [5.013, 3.147, 21.979], [6.288, 10.104, 17.864], [6.489, 10.146, 23.361], [9.153, 8.397, 22.259], [0.812, 5.714, 12.626], [3.787, 10.106, 18.155], [0.679, 6.052, 15.447], [5.014, 6.647, 21.978], [3.9, 4.897, 22.271], [2.487, 10.154, 21.785], [3.12, 6.39, 17.946], [1.789, 4.524, 14.227], [7.525, 7.787, 13.428], [1.248, 8.688, 19.318], [8.603, 2.061, 15.276], [9.85, 4.77, 18.441], [7.444, 0.047, 15.37], [3.686, 1.398, 20.174], [5.662, 7.613, 15.889], [2.481, 9.523, 14.917], [7.736, 3.003, 19.812], [6.365, 6.498, 12.954], [9.833, 0.034, 14.226], [0.548, 2.841, 13.779], [8.461, 7.05, 17.941], [4.05, 0.997, 15.817], [9.564, 1.873, 13.716], [5.037, 8.755, 18.649], [7.354, 9.573, 12.888], [7.455, 7.86, 15.338], [3.857, 3.116, 18.146]]}, "structure_after_r2SCAN": {"cell_angstrom": [10.5, 10.5, 29.0], "elements": "O O O O O O Si O Si Si Si O O O O O Si Si Si O O O O O O Si Si Si O O O Si O O O O Si O O O O Si O O O O Si Si O O Si Si O O Si O O O O O Si Si Si Si O O O Si O O O Si O O Hf O O Hf O Hf O O O Hf O Hf O O O O Hf O Hf Hf Hf Hf O O O O O O Hf O O O Hf O Hf O O O O Hf O O Hf Hf O O O Hf O O Hf O Hf O O O Hf Hf O O O Hf Hf O O O O Hf O O La Ga O O Ga La O Ga O Ga O O O O O Ga Ga O O O", "tags": "10111001101101000101001001100010000101111001000010001111001111100101010121112212222122111221211121121122211112112222121221122112211122122111222111111111111111111111", "positions_angstrom": [[7.912, 2.464, 10.106], [5.072, 6.774, 6.505], [4.516, 7.09, 9.941], [8.078, 4.51, 11.719], [0.434, 8.515, 12.284], [7.881, 7.636, 6.168], [1.552, 8.604, 6.511], [6.847, 8.322, 10.845], [3.285, 5.936, 9.703], [4.148, 9.952, 6.343], [7.605, 9.79, 11.151], [1.645, 6.304, 9.724], [2.979, 3.093, 6.412], [3.129, 2.536, 11.96], [3.766, 5.393, 8.235], [9.77, 1.144, 8.6], [4.413, 2.364, 6.644], [3.403, 10.437, 14.587], [8.202, 1.289, 9.004], [3.623, 4.728, 10.707], [1.189, 4.68, 7.994], [5.832, 3.13, 6.336], [1.281, 0.557, 11.922], [2.469, 7.542, 7.375], [9.342, 5.638, 5.447], [10.03, 7.147, 12.361], [2.88, 0.942, 11.798], [9.357, 4.074, 5.894], [6.7, 7.83, 8.36], [0.802, 9.751, 7.374], [9.146, 6.955, 10.992], [0.252, 5.694, 8.855], [4.373, 0.968, 5.796], [9.897, 6.681, 7.855], [2.63, 5.498, 5.912], [6.987, 5.876, 9.914], [3.447, 0.871, 8.797], [7.875, 2.239, 12.866], [0.654, 9.719, 9.855], [5.734, 3.186, 11.526], [8.716, 7.398, 13.392], [7.42, 2.819, 6.616], [1.883, 1.278, 8.614], [4.154, 4.55, 13.217], [0.444, 3.66, 5.806], [4.423, 2.023, 8.232], [1.805, 4.212, 6.538], [0.62, 0.262, 8.613], [4.687, 9.522, 15.016], [3.784, 10.035, 7.936], [9.432, 7.019, 6.315], [6.34, 7.835, 6.782], [3.625, 0.167, 12.988], [9.647, 4.891, 9.684], [6.146, 7.261, 9.776], [4.311, 6.34, 15.051], [8.34, 2.939, 5.208], [7.462, 1.465, 7.549], [5.144, 4.172, 16.777], [3.589, 0.541, 10.379], [4.223, 3.717, 11.806], [8.448, 5.554, 10.554], [5.199, 5.654, 13.842], [3.541, 6.37, 6.96], [8.438, 3.956, 7.292], [7.402, 0.05, 9.729], [2.795, 9.296, 5.638], [7.381, 3.051, 11.564], [5.598, 9.187, 6.218], [9.174, 10.137, 11.43], [0.24, 7.899, 5.771], [0.273, 9.869, 11.415], [6.774, 3.669, 21.278], [5.499, 2.119, 18.94], [1.461, 7.24, 19.064], [0.251, 1.816, 19.35], [6.773, 10.67, 21.278], [2.935, 1.916, 21.775], [-0.402, 6.822, 18.407], [0.27, 7.164, 22.87], [6.818, 1.918, 23.235], [9.302, 7.166, 21.476], [9.301, 3.666, 21.478], [3.856, 5.371, 17.801], [1.565, 5.415, 23.246], [0.27, 3.664, 22.87], [5.912, 2.01, 15.769], [0.249, 0.768, 17.104], [8.022, 1.833, 19.687], [6.817, 5.417, 23.233], [5.524, 3.664, 22.865], [5.372, 5.442, 19.147], [8.187, 5.416, 21.762], [1.533, 3.474, 19.192], [8.74, 6.995, 15.473], [6.635, 10.817, 19.143], [-0.876, 1.915, 23.291], [2.513, 5.38, 19.587], [6.524, 4.937, 14.4], [4.378, 1.914, 23.296], [8.394, 5.26, 16.354], [5.52, 9.023, 19.55], [0.27, 10.664, 22.871], [-0.877, 5.416, 23.292], [1.524, 7.168, 21.289], [7.913, 5.515, 19.604], [9.144, 8.781, 18.131], [9.457, 8.9, 16.07], [4.333, 1.907, 17.093], [9.3, 10.665, 21.479], [-0.18, 3.941, 18.159], [8.18, 10.675, 17.743], [4.048, 10.665, 21.483], [5.524, 7.164, 22.864], [1.565, 1.918, 23.247], [4.377, 8.914, 23.296], [1.548, 10.77, 19.096], [8.188, 1.915, 21.763], [2.79, 8.821, 19.561], [1.522, 3.67, 21.287], [6.775, 7.169, 21.278], [6.473, 7.219, 19.153], [4.84, 7.596, 17.513], [1.565, 8.917, 23.244], [2.937, 8.915, 21.773], [7.965, 8.906, 19.695], [6.942, 3.757, 15.967], [4.377, 5.415, 23.296], [6.816, 8.916, 23.232], [7.668, 3.521, 17.916], [9.241, 2.054, 17.982], [0.304, 10.218, 15.45], [-0.877, 8.914, 23.292], [4.048, 3.665, 21.483], [5.508, 10.534, 17.434], [5.524, 10.664, 22.865], [8.188, 8.915, 21.762], [0.465, 5.912, 12.607], [3.043, 10.696, 17.768], [0.064, 6.559, 15.237], [4.049, 7.164, 21.481], [2.935, 5.414, 21.774], [1.522, 10.671, 21.288], [2.369, 6.692, 17.422], [1.446, 5.027, 14.406], [6.883, 7.995, 13.057], [0.407, 9.102, 18.979], [8.491, 2.385, 15.736], [9.032, 5.274, 18.117], [7.111, 0.186, 15.23], [2.721, 1.909, 19.708], [5.097, 7.874, 15.686], [2.042, 9.586, 14.828], [6.507, 3.678, 19.373], [5.614, 6.755, 12.734], [9.561, 0.465, 14.223], [0.317, 3.223, 14.042], [7.678, 7.47, 17.526], [3.369, 1.327, 15.397], [9.33, 2.301, 14.025], [4.205, 9.291, 18.261], [6.97, 9.85, 12.683], [6.828, 8.056, 14.981], [2.85, 3.548, 17.632]]}, "run_times": ["melt and quench of 2 cells with the learned potential PET-MAD, 64 runs (164 atoms): 2,254 to 5,695 s each on 4 vCPUs (AMD EPYC, Intel Xeon).", "r²SCAN relaxation, 128 runs (164 atoms): 129 to 1,368 s each on 16 vCPUs (AMD EPYC, Intel Xeon).", "HSE06 single point, 4 runs (164 atoms): 398 to 776 s each on 16 vCPUs (AMD EPYC)."]}